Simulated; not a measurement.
{"formula": "Hf2CoZn", "space_group": "P4/mmm", "property": "Bader charges", "method": {"name": "r²SCAN, with Bader's analysis of the density", "program": "our DFT code", "known_error": "In our tests on over 100 crystals, our DFT code's and VASP's mean charges of an element differed by 0.01 e in the median, and by about 0.3 e at most, in perchlorates, where our DFT code's match a calculation with all the electrons."}, "notes": ["A Bader charge is not an oxidation state: in a salt it's usually smaller, and in an alloy it also counts how the atoms share the space.", "Our own script averages the atoms' charges, and gives any maximum of the density on a bond between two like atoms of a non-metal or metalloid to those atoms.", "Electrons between the atoms, as in an electride, count as an atom's unless the density has a maximum there.", "The values leave out spin–orbit coupling.", "The remaining notes are on the crystal's structure and ground state.", "r²SCAN puts the magnetic metals Cr, Fe and Co too low in energy beside many of their compounds, so one that has been made can seem unstable, most of all where that element is among its competing phases.", "r²SCAN can give a metal moments that are too large, or that the real one lacks, and can choose the wrong order."], "structure": {"cell": {"a": 3.21, "c": 6.54}, "sites": [["Hf", "2g", 0, 0, 0.2391], ["Co", "1c", 0.5, 0.5, 0], ["Zn", "1d", 0.5, 0.5, 0.5]], "relaxed_in": "r²SCAN", "starting_structure": "a calculated one from the Alexandria database"}, "values": {"mean_charges_e": {"Hf": 1.24, "Co": -1.35, "Zn": -1.12}, "mean_basin_volumes_Å3": {"Hf": 15.3, "Co": 18.1, "Zn": 18.7}}, "ground_state": {"method": "r²SCAN", "program": "our DFT code", "energy_above_hull_meV_per_atom": 29, "magnetic_order": "antiferromagnetic"}, "run_times": {"this_property": ["Our DFT code, r²SCAN single point with Bader charges (8 atoms, 1,728 k-points, spin-polarised): 49 s on 16 vCPUs (AMD EPYC)."]}}